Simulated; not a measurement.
{"formula": "W2MoSe4S2", "space_group": "P3m1", "property": "refractive index and optical absorption", "method": {"name": "r²SCAN+rVV10 by independent particles, moved to HSE06's gap, without excitons, local fields, phonons or spin–orbit coupling", "program": "dft", "known_error": "In our tests on 54 crystals with direct gaps over 1.2 eV, it missed the refractive index measured below the gap by 3% on average, while Abbe numbers were about a quarter too high, and absorption near the edge was often only half the measured."}, "notes": ["Local fields would lower the index and the absorption most for light polarised perpendicular to its layers. In our tests on four layered semiconductors, that index less the one within the layers was 0.2 to 0.6 too high, so a large birefringence may be half the real one, and a small one many times too small or of the wrong sign. If p, d or f levels of W form a band edge, spin–orbit coupling mixes them, which can brighten a weak or forbidden transition, though not one that parity forbids, and can shrink the spread between polarisations.", "The remaining notes are on the crystal's structure and ground state.", "With spin–orbit coupling a gap in r²SCAN+rVV10 is usually too narrow, so it needn't be nearer the real one than the gap without."], "caution": "Some of these results are doubtful; see the notes after them.", "structure": {"cell": {"a": 3.256, "c": 19.962}, "sites": [["W", "1a", 0, 0, 0], ["W", "1b", "1/3", "2/3", 0.3314], ["Mo", "1a", 0, 0, 0.6506], ["Se", "1a", 0, 0, 0.2471], ["Se", "1a", 0, 0, 0.4156], ["Se", "1b", "1/3", "2/3", 0.0842], ["Se", "1b", "1/3", "2/3", 0.9158], ["S", "1b", "1/3", "2/3", 0.574], ["S", "1b", "1/3", "2/3", 0.7273]], "relaxed_in": "r²SCAN+rVV10", "starting_structure": "a calculated one from the Alexandria database"}, "values": {"refractive_index_at_long_wavelengths": 3.45, "electronic_permittivity": 11.9, "refractive_index_at_589_nm": 4.32, "refractive_index_at_589_nm_by_polarisation": {"across c": 4.78, "along c": 3.22}, "birefringence_at_long_wavelengths": 0.749, "birefringence_at_589_nm": 1.559, "abbe_number": null, "onset_of_direct_absorption_at_1_per_μm_eV": 1.74, "onset_above_band_gap_eV": 1.01, "onset_of_direct_absorption_at_10_per_μm_eV": 2.16, "direct_absorption_at_589_nm_per_μm": 8.1, "efficiency_of_an_ideal_solar_cell_0.5_μm_thick_by_direct_absorption_percent": 8.7}, "ground_state": {"method": "r²SCAN+rVV10", "program": "dft", "energy_above_hull_meV_per_atom": 41, "magnetic_order": "none"}, "notes_on_the_results": {"notes": ["Every transition is moved up by 0.22 eV, which makes the least direct gap 0.74 eV, as in HSE06. That is also its band gap, to within 0.02 eV.", "The transition across r²SCAN+rVV10's least direct gap, at H, is forbidden or nearly so: its Kane energy 2|p|²/m is under 0.01 eV. The first transition at that point whose mean Kane energy is 1 eV or more lies 1.02 eV higher.", "Direct absorption that is under 1 per μm, but can still matter in a thick piece, begins at the least direct gap of 0.74 eV.", "Some polarisation reaches 1 per μm at 1.73 eV, and at 2.24 eV all of them do, a spread of 0.52 eV. By axis, it is first reached at 1.73 eV across c and 2.24 eV along c.", "Up to 8 eV, the mean ε₂, smoothed by 0.1 eV, has peaks of 16 at 3.1 eV, 13 at 4.8 eV and 13 at 6.1 eV.", "Light of 589 nm lies above the direct gap, so the index there is the real part of a complex one, which we haven't tested and which can change fast with the wavelength. The mean index rises by 0.5041 from 656 to 486 nm, for an Abbe number of 6.6, which doesn't count, since the crystal absorbs at or near those wavelengths.", "Sunlight (AM1.5G) offers 59.4 mA/cm² above the band gap of 0.72 eV, of which a film 500 nm thick on a mirror, with no reflection at its front, absorbs 22.4. With only the radiative loss of a perfect absorber with that gap, a film's efficiency would be 8.7%.", "Spin–orbit coupling, which is left out, narrows the least direct gap by 0.27 eV, and may move the onsets by as much. The absorption at 589 nm could then be much stronger. A solar cell's efficiency could be far from this one.", "The onsets share the error of HSE06's gap. In our tests on 27 semiconductors to which it gave under 1 eV, HSE06 missed the measured gap by 0.2 eV on average.", "The remaining notes are on the crystal's structure and ground state.", "In r²SCAN+rVV10, a gap as narrow as this crystal's is often half the real one, or less."]}, "run_times": {"this_property": ["HSE06 single point with band energies (9 atoms, 144 k-points, bands at 2 k-points): 59 s on 16 vCPUs (AMD EPYC).", "HSE06 single point (9 atoms, 144 k-points): 25 s on 16 vCPUs (AMD EPYC).", "r²SCAN+rVV10 single point with independent-particle optics (9 atoms, 225 k-points, 110 bands, k·p interpolation between the k-points): 58 s on 4 vCPUs (AMD EPYC).", "r²SCAN+rVV10 single point with independent-particle optics (9 atoms, 225 k-points, 1 k-point for the optics, 29 empty bands): 49 s on 4 vCPUs (AMD EPYC).", "Together these used 30 vCPU-minutes."]}}